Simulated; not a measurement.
{"formula": "AgMg2InTe4", "space_group": "I-42m", "property": "point defect", "of": {"defect": "Ag on Mg's site"}, "method": {"name": "r²SCAN+rVV10 supercell at one k-point, searched from several starting structures in PBEsol, corrected for its size, and set against HSE06's band edges", "program": "VASP 6.6.1, with our DFT code for the band edges and the permittivity, and pydefect 0.10.1 for the correction", "known_error": "This sort of defect wasn't checked systematically, but donors' levels deeper than 0.1 eV were 0.4 eV from measured ones on average, and anion vacancies' 0.6 eV, and localised holes were up to 0.8 eV too deep; formation energies were 0.5 eV off for Schottky and Frenkel pairs, nearly all in halides, and a like calculation of neutral oxygen vacancies was 0.8 eV off."}, "notes": ["Charges from +3 to −3 were calculated, in a supercell of 48 atoms whose images lie 12.1 Å apart. There, at one mean-value k-point, away from Γ, VASP relaxed 20 defect structures with PBEsol, and then, with r²SCAN+rVV10, the best at each charge that the defect held. A relaxation stops, often at its first step in the second functional, once it is predicted to gain under 4 meV more in the first or 8 meV in the second, and that gain is counted. One that runs out of steps may have up to 50 meV left. The size correction (after Kumagai and Oba) uses a static permittivity of 8.8 to 9.1 by axis.", "Where Ag has a partly filled d or f shell, its levels are less sure, since r²SCAN misplaces such a shell.", "The remaining notes are on the crystal's structure and ground state.", "r²SCAN+rVV10 puts Cu's and Ag's filled d levels too high, so such a compound's gap is typically 0.6 to 1.1 eV too narrow, and can close.", "With spin–orbit coupling a gap in r²SCAN+rVV10 is usually too narrow, so it needn't be nearer the real one than the gap without."], "caution": "Some of these results are doubtful; see the notes after them.", "values": {"host_band_gap_eV": 2.06, "stable_charges": [0, -1], "further_charges_may_be_stable": true, "transition_levels": [{"charges": "0/-1", "above_valence_band_eV": 0.46, "below_conduction_band_eV": 1.6}], "formation_energy_with_fermi_level_at_valence_band_top_eV": {"+2": 1.36, "+1": 1.01, "0": 0.84, "-1": 1.3}, "formation_energy_with_fermi_level_in_mid_gap_eV": 0.27, "growth_for_these_energies": {"favours_the_defect": "most", "chemical_potentials_from_elements_at_0_K_eV": {"Ag": -0.08, "Mg": -1.97}, "in_equilibrium_with": ["the phases into which the crystal would decompose, in its place", "solid MgTe from the Materials Project", "solid Ag₂Te from the Materials Project", "solid MgTe₂ from the Materials Project"]}, "opposite_growth": {"chemical_potentials_from_elements_at_0_K_eV": {"Ag": 0.0, "Mg": -1.64}, "in_equilibrium_with": ["the phases into which the crystal would decompose, in its place", "elemental Ag", "solid AgInTe₂ from the Materials Project", "solid MgIn₂Te₄ from the Materials Project"], "adds_to_formation_energy_eV": 0.25}, "unpaired_electrons": {"0": 1, "-1": 0}}, "structure": {"cell": {"a": 6.484, "c": 12.718}, "sites": [["Ag", "2a", 0, 0, 0], ["Mg", "4d", 0, 0.5, 0.25], ["In", "2b", 0, 0, 0.5], ["Te", "8i", 0.2496, 0.2496, 0.1259]], "relaxed_in": "r²SCAN+rVV10", "starting_structure": "a calculated one from the Alexandria database"}, "ground_state": {"method": "r²SCAN+rVV10", "program": "our DFT code", "energy_above_hull_meV_per_atom": 9, "magnetic_order": "none"}, "notes_on_the_results": {"notes": ["Aligned by the mean electrostatic potential, HSE06's valence-band top lies 0.29 eV below r²SCAN+rVV10's, and its conduction-band bottom 0.13 eV above r²SCAN+rVV10's, whose gap is 1.64 eV with the supercell's settings. These values leave out spin–orbit coupling, which narrows the ground state's gap by 0.22 eV. Unless it is said below, a deep level stays put while those edges move, so its depth changes by that edge's shift.", "At the level (0/−1) the hole is localised on and around one Te (one with 2 Ag, 1 In and 1 Mg neighbours), though it is at the point of spreading. Its energy is taken from the orbital that it empties, in the distorted cell with that orbital filled, since r²SCAN would spread it out, and moves with the valence-band top from r²SCAN to HSE06. In our tests holes that spread this far over their neighbours came out 0.2 to 0.3 eV too deep in a cell of the usual size. It isn't known whether the defect can turn positive, since no starting structure put a second hole into the first one's distortion.", "At a charge of −1, it has 4 Te at 2.78 Å, where Mg had 4 Te at 2.78 Å. At a charge of 0 the defect has the localised hole. 26% of its orbital is on one Te, with 23% in all on two Ag and 7% on another Te, up to 4.5 Å away. The first Te's bond to Mg, of 2.75 Å, lengthens by 0.14 Å, its bond to In, of 2.76 Å, lengthens by 0.14 Å, and its 2 bonds to Ag, of 2.77 Å, lengthen by between 0.14 and 0.17 Å.", "These energies put the crystal 9 meV per atom above its competing phases of other formulas, which is within the functional's error, so it is taken as level with them, which narrows the chemical potentials' range or fixes them.", "The following capture's numbers are only for information, and aren't settled, since the carrier is loosely trapped, and in GaN such a one's emission came out 0.8 eV too low. At a charge of 0 the defect can capture an electron from the conduction-band bottom, which frees 1.60 eV. The atoms then move, by 3.0 amu^½ Å in mass-weighted distance, and give 0.29 eV to phonons, so the emission peaks at 1.30 eV. Of that relaxation, 0.06 eV is the correction for the cell's size, mostly for the ions' polarisation beyond it. The motion and its forces are only those within the cell. By the forces that set off that motion, the phonons' mean energy is 20 meV, and so the Huang–Rhys factor is 15. That makes the band 0.18 eV wide at half its height in the cold, and 0.30 eV at 300 K. The two states' parabolas cross 1.5 eV up, which is the classical barrier to capture without light. Any error in HSE06's gap passes into these energies.", "With the Fermi level at the valence-band top, the formation energy is 2.02 eV at a charge of +3. By these runs that charge is never stable, and in a larger cell the defect may not keep it.", "With the Fermi level less than 0.76 eV below the conduction-band bottom its energy is below zero, so it would form until it had pushed the Fermi level back.", "At a charge of +2 and +1, where it isn't stable, the last carriers may be the band's own, which only so small a cell holds near the defect. Only the nearest neighbours are listed, so longer bonds may be left out."]}, "run_times": {"this_property": ["Our DFT code, r²SCAN single point, 2 runs (8 atoms): 8 s (32 k-points) and 9 s (147 k-points) on 4 vCPUs.", "Our DFT code, r²SCAN single point with band energies, 3 runs (8 atoms): from 5 s (32 k-points, bands at 3 k-points) to 9 s (32 k-points, bands at 39 k-points) on 4 vCPUs, summing to 22 s.", "Our DFT code, HSE06 single point with band energies (8 atoms, 32 k-points, bands at 1 k-point): 38 s on 16 vCPUs (AMD EPYC).", "Our DFT code, r²SCAN DFPT Γ-point phonons, permittivity and Born charges with their ground state (8 atoms, 75 k-points, 7×7×7 k-mesh for the density and further k-points of its own for the field's response): 67 s on 16 vCPUs (AMD EPYC).", "pydefect, finite-size charge corrections, 26 runs: 2 to 3 s each on 4 vCPUs, summing to 59 s.", "Its runs, timed or not, include those on the perfect crystal, and any on an element, but not those behind its hull of competing phases."]}}